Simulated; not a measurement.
{"formula": "ScTiCu4", "space_group": "P4/mmm", "property": "magnetic moments under pressure", "method": {"name": "r²SCAN, from cells of slightly less and more volume with the shape and atoms relaxed, at 0 K", "program": "dft", "known_error": "In our tests of r²SCAN on three strongly magnetic metals, the net moment's fall with pressure was within 12% of the measured one in two of them, but three times too small in YFe₂, and in 29 crystals whose d ln m/d ln V was 1 or more, another meta-GGA found no magnetic order in half, and typically differed by a factor of two in the rest."}, "notes": ["The remaining notes are on the crystal's structure and ground state.", "r²SCAN can give a metal moments that are too large, or that the real one lacks, and can choose the wrong order."], "caution": "The crystal's structure or ground state is in some doubt; see the notes after the results.", "values": {"log_moment_slope_with_log_volume": 1.08, "hydrostatic_bulk_modulus_GPa": 131}, "structure": {"cell": {"a": 3.196, "c": 8.204}, "sites": [["Sc", "1a", 0, 0, 0], ["Ti", "1d", 0.5, 0.5, 0.5], ["Cu", "2g", 0, 0, 0.3347], ["Cu", "2h", 0.5, 0.5, 0.184]], "relaxed_in": "r²SCAN", "starting_structure": "a calculated one from the Alexandria database"}, "ground_state": {"method": "r²SCAN", "program": "dft", "energy_above_hull_meV_per_atom": 15, "magnetic_order": "antiferromagnetic", "kind_of_order_is_decided_in_this_method": false}, "notes_on_the_results": {"notes": ["With 2% less and more volume (steps of 0.02 in ln V), and the shape and atoms relaxed, in the same magnetic order, the pressure changes by +2.73 and −2.50 GPa, which is a bulk modulus of 131 GPa. Each 1% of volume changes a by 0.34% and c by 0.31%.", "The integral of the spin density's size, which is 0.11 μB per atom, changes by −2.04% when squeezed and by +2.28% when stretched, so d ln m/d ln V is 1.08.", "The remaining notes are on the crystal's structure and ground state.", "The magnetic order is undecided, since the lowest states are too close to rank with confidence."]}, "run_times": {"this_property": ["r²SCAN relaxation in a fixed cell, 5 runs (12 atoms, 484 k-points, spin-polarised): from 13 s (1 step) to 33 s (3 steps) on 16 vCPUs (AMD EPYC), summing to 1.9 min."]}}